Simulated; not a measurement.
{"formula": "NaBr", "space_group": "Fm-3m", "property": "the electronic and static permittivities, Born charges and optical vibrations at Γ", "method": {"name": "the dielectric response, starting from the crystal as relaxed in B3LYP", "program": "our DFT code", "run_in": "B3LYP", "as_run": ["Our DFT code calculated the response to a field and the vibrations at Γ by perturbation theory in B3LYP, for the relaxed crystal."], "by_quantity": ["birefringence: B3LYP, of the electrons alone, at long wavelengths; in size", "refractive index: B3LYP, of the electrons alone, at long wavelengths"], "in_general": "Perturbation theory gives the electronic permittivity and, except in most magnets, the Born charges. Where it can't take the ground state's functional, another stands in. Harmonic vibrations give the ions' part. Against measurements, r²SCAN's electronic permittivity was typically 5% off (HSE06's 2%), at worst 31% high or 66% low, and the top frequency 3%. Across 120 crystals, r²SCAN's static permittivity was typically 4% off below 20, and 21% above. Our DFT code gives the electrons' response and force constants. A repeat uses VASP. Our own scripts take slopes where runs give only forces or Berry phases, impose symmetry and sum rules, find the modes, and apply Gonze and Lee's formulas."}, "notes": ["Our DFT code calculated the response to a field and the vibrations at Γ by perturbation theory in B3LYP, for the relaxed crystal."], "values": {"electronic_permittivity": 2.65, "static_permittivity": 7.5, "refractive_index": 1.627, "birefringence": 0, "lowest_optical_vibration_at_Γ_in_cm⁻¹": 115, "highest_vibration_at_Γ_without_the_longitudinal_shift_in_cm⁻¹": 115, "highest_vibration_at_Γ_with_the_longitudinal_shift_in_cm⁻¹": 195}, "structure": {"cell": {"a": 6.054}, "sites": [["Na", "4a", 0, 0, 0], ["Br", "4b", 0.5, 0.5, 0.5]], "relaxed_in": "B3LYP", "starting_structure": "a measured one from the Crystallography Open Database"}, "notes_on_the_results": {"notes": ["Electronic permittivity ε∞, with the ions held: 2.65. Well below the gap and above the vibrations, the mean gives a refractive index of 1.627.", "Born charges in e, as means over directions: Na +1.14, Br −1.14.", "Static permittivity, with the ions free and the cell held: 7.55. The ions' part comes from the vibration at 115 cm⁻¹, whose kinetic energy is 78% Na and 22% Br.", "Optical vibrations at Γ, without the longitudinal shift, in cm⁻¹: 115* (×3). Those marked * are infrared-active. With the field that a long polar wave brings, the highest frequency in any direction is 195 cm⁻¹."]}, "run_times": {"this_calculation": ["Our DFT code, B3LYP DFPT Γ-point phonons with their ground state (2 atoms, 6×6×6 k-mesh): 13 s on 16 vCPUs (Intel Xeon).", "Our DFT code, B3LYP single point (2 atoms, 4×4×4 k-mesh): 9 s on 16 vCPUs (Intel Xeon).", "Our DFT code, B3LYP DFPT permittivity and Born charges with their ground state, 2 runs (2 atoms): 3 s (4×4×4 k-mesh) and 9 s (6×6×6 k-mesh) on 16 vCPUs (Intel Xeon).", "Together these used 9.1 vCPU-minutes."]}}